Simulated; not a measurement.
{"formula": "HfZrZn3", "space_group": "Cmcm", "property": "orbital make-up of the electronic states", "method": {"name": "r²SCAN, with Löwdin's projections of the states", "program": "our DFT code", "known_error": "In our tests on 61 crystals, our DFT code and VASP agreed within 0.05 eV on a centre and 1 point on a share nine times in ten, but another choice of orbitals often changes a share by 10 to 60% of itself, and typically moves a centre by 0.1 eV, or by 0.3 for an early metal's d and 0.7 for a metal's p."}, "notes": ["Our DFT code projects the states on free atoms' orbitals, made orthogonal by Löwdin's method, and our own script averages over energy, so counts and shares are approximate.", "A shell's centre is the mean energy of the middle 80% of its filled states, over all its element's atoms, and its marks are the means around their 10% and 90% points. Its count includes its share of the bonds, so a formally empty shell has one too.", "In our tests against measurement (in arXiv:1505.05245 and arXiv:2007.11150), r²SCAN put the d states of Zn and Cd 1.6 to 3.2 eV too high.", "Energies are from the Fermi level, and states are counted down to −17 eV. A shell may have gaps between its marks, so its centre is a mean and needn't be a level. Weight in a distant band can pull a mark far out, and the centre too.", "Densities of states are of both spins, and are converged to about 5%, except beside narrow peaks and in dips. Those at the Fermi level are averaged over about 0.1 eV, so beside a steep edge they take in its tail.", "The rest of the states lies in shells that aren't named, such as most elements' outer s, or in no orbital, as between the atoms. Most metals' empty p shells aren't projected on, so their neighbours' counts and shares take in part of that weight.", "These states are calculated without spin–orbit coupling, which would split Hf 5d."], "structure": {"cell": {"a": 3.25, "b": 25.584, "c": 4.204}, "sites": [["Hf", "4c", 0, 0.2149, 0.25], ["Zr", "4c", 0, 0.9268, 0.25], ["Zn", "4c", 0, 0.3267, 0.25], ["Zn", "4c", 0, 0.5239, 0.25], ["Zn", "4c", 0, 0.6203, 0.25]], "relaxed_in": "r²SCAN", "starting_structure": "a calculated one from the Alexandria database"}, "values": {"filled_shells": {"Hf 5d": {"electrons_per_atom": 3.4, "centre_eV": -1.64, "lower_mark_eV": -5.0, "upper_mark_eV": -0.2}, "Zr 4d": {"electrons_per_atom": 3.6, "centre_eV": -1.65, "lower_mark_eV": -5.5, "upper_mark_eV": -0.2}, "Zn 3d": {"electrons_per_atom": 9.9, "centre_eV": -7.21, "lower_mark_eV": -7.7, "upper_mark_eV": -6.7}}, "states_at_the_fermi_level_per_eV_per_atom": 0.7, "mean_states_per_eV_per_atom_in_ranges_from_the_fermi_level": {"−1.5 to 0 eV": 0.77, "−0.3 to 0 eV": 0.87, "0 to 0.3 eV": 0.62, "0 to 1.5 eV": 0.45}, "shares_at_the_fermi_level_percent": {"Zr 4d": 42, "Hf 5d": 36, "Zn 3d": 2, "the rest": 20}, "states_at_the_fermi_level_per_eV_per_atom_of_its_element": {"Hf 5d": 1.25, "Zr 4d": 1.48, "Zn 3d": 0.024}}, "ground_state": {"method": "r²SCAN", "program": "our DFT code", "energy_above_hull_meV_per_atom": 29, "magnetic_order": "none"}, "notes_on_the_results": {"notes": ["Within 1.5 eV of the Fermi level the density of states, per eV and atom and averaged over about 0.1 eV, is highest (0.94) at −0.40 eV. It stays above half of that from −1.68 to +0.42 eV, which reaches beyond those 1.5 eV. Within 1.5 eV of the Fermi level it is lowest (0.33) at +1.25 eV."]}, "run_times": {"this_property": ["Our DFT code, r²SCAN single point with density of states (10 atoms, 1,089 k-points, 6,400-point k-mesh for the density of states): 72 s on 16 vCPUs (AMD EPYC)."]}}